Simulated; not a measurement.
{"formula": "Sr2Ca2Mn3FeO12", "space_group": "Pm", "property": "band gap", "method": {"name": "HSE06, without phonons or spin–orbit coupling", "program": "dft", "known_error": "In our tests HSE06 and r²SCAN disagreed on which magnets are half-metals, as on Co₂MnSi and Co₂FeSi, and we have no test of one spin's gap against measurement."}, "notes": ["HSE06 exaggerates a metal's splitting of the spins, and can make a half-metal of one that really has no such gap, or no moments.", "The calculation keeps the crystal's symmetry, so it could miss a gap that needs orbitals or charges to order, or atoms to pair.", "The remaining notes are on the crystal's structure and ground state.", "r²SCAN+U can choose the wrong magnetic order, or give one to a crystal that really has none."], "caution": "The crystal's structure or ground state is in some doubt; see the notes after the results.", "values": {"band_gap_eV": 0.0, "gap_of_one_spin_eV": 1.71, "sizes_of_the_largest_moments_within_atomic_spheres_μB": {"Fe": 3.46, "Mn": 2.68}}, "structure": {"cell": {"a": 7.577, "b": 7.536, "c": 7.577, "beta": 90.03}, "sites": [["Sr", "1a", 0.0124, 0, 0.0004], ["Sr", "1a", 0.5101, 0, 0.0007], ["Sr", "1b", 0, 0.5, 0], ["Sr", "1b", 0.4917, 0.5, 0.5003], ["Ca", "1a", 0.0055, 0, 0.5004], ["Ca", "1a", 0.5027, 0, 0.5001], ["Ca", "1b", -0.0161, 0.5, 0.4996], ["Ca", "1b", 0.5023, 0.5, 0.0003], ["Mn", "2c", 0.2516, 0.2505, 0.2528], ["Mn", "2c", 0.2514, 0.2505, 0.7477], ["Mn", "2c", 0.7506, 0.2497, 0.2521], ["Fe", "2c", 0.7505, 0.2497, 0.7483], ["O", "1a", 0.2769, 0, 0.2264], ["O", "1a", 0.2748, 0, 0.7744], ["O", "1a", 0.7194, 0, 0.2726], ["O", "1a", 0.7246, 0, 0.7302], ["O", "1b", 0.2179, 0.5, 0.2873], ["O", "1b", 0.2192, 0.5, 0.7135], ["O", "1b", 0.7802, 0.5, 0.2436], ["O", "1b", 0.774, 0.5, 0.7574], ["O", "2c", 0.0012, 0.2218, 0.2742], ["O", "2c", 0.0027, 0.2252, 0.7267], ["O", "2c", 0.2757, 0.2153, 0.4999], ["O", "2c", 0.2374, 0.277, 0.0009], ["O", "2c", 0.4987, 0.2786, 0.7711], ["O", "2c", 0.5005, 0.2812, 0.2295], ["O", "2c", 0.7684, 0.2364, 0.0018], ["O", "2c", 0.732, 0.2639, 0.4993]], "relaxed_in": "r²SCAN+U (U = 1.7 eV on Mn and 2.5 eV on Fe)", "starting_structure": "a calculated one from the Materials Project"}, "ground_state": {"method": "r²SCAN+U", "program": "dft", "energy_above_hull_meV_per_atom": 40, "band_gap_eV": 0.0, "magnetic_order": "ferrimagnetic"}, "notes_on_the_results": {"notes": ["It is a half-metal in HSE06: the minority spin has a gap of 1.71 eV, with the Fermi level about 0.5 eV above the gap's lower edge.", "In r²SCAN+U it is a half-metal too.", "The remaining notes are on the crystal's structure and ground state.", "The crystal comes out as a metal with its U, which suits insulators: a U favours moments, and an order of charges or orbitals that would open a gap can be missed."]}, "run_times": {"this_property": ["HSE06 single point with band energies, 2 runs (40 atoms, 36 k-points, bands at 10 k-points, spin-polarised): 6.2 to 6.8 min each on 32 vCPUs (Intel Xeon).", "PBEsol+U single point, 6 runs (40 atoms, 8 k-points, spin-polarised): 33 to 43 s each on 4 vCPUs (Intel Xeon), summing to 3.9 min.", "PBEsol+U search for the lowest filling of the orbitals (40 atoms, 8 k-points, spin-polarised, light settings): 49 s on 4 vCPUs (Intel Xeon).", "Together these used 7.2 vCPU-hours."]}}